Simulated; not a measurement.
{"formula": "ScHf2Zr3", "space_group": "P-62m", "property": "electric field gradients and quadrupole couplings", "method": {"name": "r²SCAN", "program": "dft", "known_error": "In our tests on 74 crystals, 83 quadrupole couplings of various elements lay typically 10% from the measured ones, and within 25% four times in five, though small ones can be far off."}, "notes": ["The gradients are for atoms at rest. Vzz is the tensor's principal value of largest size. A coupling is the size of eQVzz/h, for the isotope's tabulated quadrupole moment Q (Stone, IAEA, INDC(NDS)-0833, 2021).", "Spin–orbit coupling is left out, which can move the gradients at and beside Hf. In our tests it moved some heavy elements' by next to nothing, and Bi's in Bi₂Se₃ by over half."], "caution": "Some of these results are doubtful; see the notes after them.", "values": {"sites": {"Sc": {"Vzz_1e21_V_per_m2": 2.69, "asymmetry": 0.0, "Vzz_axis": "along c", "isotope": "45Sc", "quadrupole_coupling_size_MHz": 14.3, "highest_NQR_line_MHz": 3.06}, "Hf": {"Vzz_1e21_V_per_m2": 9.37, "asymmetry": 0.0, "isotope": "177Hf", "quadrupole_coupling_size_MHz": 763, "highest_NQR_line_MHz": 164}, "Zr": {"Vzz_1e21_V_per_m2": 5.58, "asymmetry": 0.01, "isotope": "91Zr", "quadrupole_coupling_size_MHz": 23.7, "highest_NQR_line_MHz": 7.12}}}, "structure": {"cell": {"a": 5.615, "c": 5.089}, "sites": [["Sc", "1a", 0, 0, 0], ["Hf", "2c", "1/3", "2/3", 0], ["Zr", "3g", 0.3397, 0, 0.5]], "relaxed_in": "r²SCAN", "starting_structure": "a calculated one from the Open Quantum Materials Database"}, "ground_state": {"method": "r²SCAN", "program": "dft", "energy_above_hull_meV_per_atom": 22, "magnetic_order": "none"}, "notes_on_the_results": {"notes": ["At Hf and Zr, a coarser mesh of k-points may change the gradient by up to a quarter, or by 0.04 × 10²¹ V/m² where it is small."]}, "run_times": {"this_property": ["r²SCAN single point with electric field gradients (6 atoms, 3,600 k-points): 17 s on 16 vCPUs (AMD EPYC).", "r²SCAN single point with electric field gradients (6 atoms, 1,872 k-points): 41 s on 4 vCPUs (AMD EPYC).", "Together these used 7.3 vCPU-minutes."]}}